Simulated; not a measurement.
{"formula": "La4Pb3", "space_group": "I-43d", "property": "orbital make-up of the electronic states", "method": {"name": "r²SCAN, with Löwdin's projections of the states", "program": "our DFT code", "known_error": "In our tests on 61 crystals, our DFT code and VASP agreed within 0.05 eV on a centre and 1 point on a share nine times in ten, but another choice of orbitals often changes a share by 10 to 60% of itself, and typically moves a centre by 0.1 eV, or by 0.3 for an early metal's d and 0.7 for a metal's p."}, "notes": ["Our DFT code projects the states on free atoms' orbitals, made orthogonal by Löwdin's method, and our own script averages over energy, so counts and shares are approximate.", "A shell's centre is the mean energy of the middle 80% of its filled states, over all its element's atoms, and its marks are the means around their 10% and 90% points. Its count includes its share of the bonds, so a formally empty shell has one too.", "Energies are from the Fermi level, and states are counted down to −12 eV, or −17 for La 5d, Pb 6s and Pb 6p. A shell may have gaps between its marks, so its centre is a mean and needn't be a level. Weight in a distant band can pull a mark far out, and the centre too.", "Densities of states are of both spins, and are converged to about 5%, except beside narrow peaks and in dips. Those at the Fermi level are averaged over about 0.1 eV, so beside a steep edge they take in its tail.", "The rest of the states lies in shells that aren't named, such as most elements' outer s, or in no orbital, as between the atoms. Most metals' empty p shells aren't projected on, so their neighbours' counts and shares take in part of that weight.", "The d shell of La is wide enough to take in part of the neighbours' states, so its weight in the filled states and at the Fermi level can be too high.", "The f shell of La is empty in the free atom, so its count is mixed in from other states, and its weight in the filled states and at the Fermi level depends much on the projection.", "These states are calculated without spin–orbit coupling, which would split Pb 6p."], "values": {"filled_shells": {"La 5d": {"electrons_per_atom": 2.0, "centre_eV": -1.72, "lower_mark_eV": -6.3, "upper_mark_eV": -0.7}, "La 4f": {"electrons_per_atom": 0.1, "centre_eV": -1.12, "lower_mark_eV": -3.3, "upper_mark_eV": -0.5}, "Pb 6s": {"electrons_per_atom": 1.5, "centre_eV": -8.34, "lower_mark_eV": -8.6, "upper_mark_eV": -8.0}, "Pb 6p": {"electrons_per_atom": 3.0, "centre_eV": -1.52, "lower_mark_eV": -2.6, "upper_mark_eV": -0.7}}, "states_at_the_fermi_level_per_eV_per_atom": 0.05, "mean_states_per_eV_per_atom_in_ranges_from_the_fermi_level": {"−1.5 to 0 eV": 0.89, "−0.3 to 0 eV": 0.042, "0 to 0.3 eV": 0.78, "0 to 1.5 eV": 1.39}, "shares_at_the_fermi_level_percent": {"La 5d": 82, "Pb 6p": 8, "La 4f": 6, "Pb 6s": 1, "the rest": 3}, "states_at_the_fermi_level_per_eV_per_atom_of_its_element": {"La 5d": 0.072, "La 4f": 0.005, "Pb 6s": 0.001, "Pb 6p": 0.009}}, "structure": {"cell": {"a": 9.932}, "sites": [["La", "16c", 0.068, 0.068, 0.068], ["Pb", "12a", 0.375, 0, 0.25]], "relaxed_in": "r²SCAN", "starting_structure": "a measured one from the Crystallography Open Database"}, "ground_state": {"method": "r²SCAN", "program": "our DFT code", "energy_above_hull_meV_per_atom": 0, "magnetic_order": "none"}, "notes_on_the_results": {"notes": ["Within 1.5 eV of the Fermi level the density of states, per eV and atom and averaged over about 0.1 eV, is highest (5.12) at the upper end of that range. Within 1.5 eV of the Fermi level it is lowest (0.030) at −0.10 eV.", "The remaining notes are on the crystal's structure and ground state.", "Spin–orbit coupling takes the ground state's density of states at the Fermi level from 0.05 to 0.00 per eV per atom."]}, "run_times": {"this_property": ["Our DFT code, r²SCAN single point with density of states (14 atoms, 5×5×5 k-mesh, 10×10×10 k-mesh for the density of states): 55 s on 16 vCPUs (AMD EPYC)."]}}